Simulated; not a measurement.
{"formula": "AgBiCo2F8", "space_group": "Cmmm", "property": "altermagnetism and spin splitting", "method": {"name": "r²SCAN+U (U = 2.3 eV on Co)", "program": "dft", "known_error": "Its classing of a given order agreed with a second analysis for all 137 antiferromagnets in our tests, so it is as sure as the calculated order and structure."}, "notes": ["The values leave out spin–orbit coupling.", "The remaining notes are on the crystal's structure and ground state.", "In our tests on five chlorides and bromides, the gap in r²SCAN with a U was up to 1.5 eV too narrow. We have tested no fluoride, whose gap may be several eV too narrow.", "With spin–orbit coupling a gap in r²SCAN+U is usually too narrow, so it needn't be nearer the real one than the gap without.", "r²SCAN+U can choose the wrong magnetic order, or give one to a crystal that really has none."], "values": {"is_altermagnet": false, "largest_spin_moment_within_a_sphere_μB": 2.63}, "structure": {"cell": {"a": 7.213, "b": 7.367, "c": 6.58}, "sites": [["Ag", "2a", 0, 0, 0], ["Bi", "2d", 0, 0, 0.5], ["Co", "4l", 0, 0.5, 0.2427], ["F", "4g", 0.3249, 0, 0], ["F", "4h", 0.3184, 0, 0.5], ["F", "8n", 0, 0.2279, 0.2685]], "relaxed_in": "r²SCAN+U (U = 2.3 eV on Co)", "starting_structure": "a calculated one from the Alexandria database"}, "ground_state": {"method": "r²SCAN+U", "program": "dft", "energy_above_hull_meV_per_atom": 89, "magnetic_order": "antiferromagnetic"}, "notes_on_the_results": {"notes": ["In the calculated order, spins are opposed in all of the Co–Co pairs at 3.19 Å and in all at 3.39 Å. The real crystal's pattern can be another.", "It isn't an altermagnet, since a translation takes one spin's atoms to the other's, which makes the two spins' bands the same at every k-point. None of the orders that were searched is one."]}}